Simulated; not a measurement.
{"formula": "Pd4Au7", "space_group": "P-1", "property": "relaxed structure and formation energy", "method": {"name": "r²SCAN", "program": "dft", "known_error": "On alloys and other crystals with few anions or none in our tests, it missed measured formation enthalpies by 0.05 eV per atom and volumes by 1.5% on average. Its competing phases and elements may have used any of our builds. Put on one zero, their energies agreed within 0.13 meV per atom in nine of ten, but about one magnetic run in fifty ended in another state."}, "notes": ["A learned potential took the relaxation's first steps, and DFT finished it. No distortion of lower symmetry was looked for, except any that an order of spins or orbitals brings, so the crystal may be unstable against one.", "The values with spin–orbit coupling rest on a further run, with no atom moved. All the others leave it out.", "The hull is built from a list of measured and predicted phases of these elements, in the same method. Most of those were relaxed by a learned potential and then loosely by DFT, which in a few left the potential's cell as it was.", "In our tests the cohesive energies of 22 transition metals missed by 0.4 eV per atom on average, and a compound carries its elements' errors in proportion.", "The states at the Fermi level are averaged over about 0.1 eV.", "A label such as Pd1 counts that element's sites, in the structure's order.", "The formation energy is relative to fcc Pd (ferromagnetic in r²SCAN, unlike the real metal; the moments lower that metal by about 10 meV per Pd atom) and fcc Au.", "Our list of phases has no other structure of this formula, so none was compared."], "structure": {"cell": {"a": 4.941, "b": 4.958, "c": 7.564, "alpha": 90.09, "beta": 83.92, "gamma": 80.43}, "sites": [["Pd", "2i", 0.1817, 0.6373, 0.2727], ["Pd", "2i", 0.456, 0.0922, 0.1816], ["Au", "1a", 0, 0, 0], ["Au", "2i", 0.0855, 0.8177, 0.6386], ["Au", "2i", 0.2772, 0.45, 0.9102], ["Au", "2i", 0.365, 0.2722, 0.5459]], "relaxed_in": "r²SCAN", "before_relaxation": {"source": "a guess, made by putting other elements into another crystal's structure, and relaxing or resizing it with learned potentials", "space_group": "P-1", "cell": {"a": 4.953, "b": 4.99, "c": 7.587, "alpha": 89.84, "beta": 83.9, "gamma": 80.39}, "sites": [["Pd", "2i", 0.1826, 0.6366, 0.2729], ["Pd", "2i", 0.4553, 0.092, 0.1819], ["Au", "1a", 0, 0, 0], ["Au", "2i", 0.085, 0.8181, 0.6394], ["Au", "2i", 0.2781, 0.4482, 0.9102], ["Au", "2i", 0.3649, 0.2723, 0.5457]]}}, "values": {"formation_energy_eV_per_atom": -0.107, "energy_above_hull_meV_per_atom": 0, "cohesive_energy_eV_per_atom": 3.78, "band_gap_eV": 0.0, "states_at_fermi_level_per_eV_per_atom": 0.29, "unenhanced_sommerfeld_coefficient_mJ_per_K2_per_mol_of_atoms": 0.68, "density_g_per_cm3": 16.49, "volume_Å3_per_atom": 16.51, "magnetic_order": "none", "formation_energy_with_spin_orbit_eV_per_atom": -0.115, "band_gap_with_spin_orbit_eV": 0.0, "states_at_fermi_level_with_spin_orbit_per_eV_per_atom": 0.3, "dimensions_of_bonding": 3, "is_polar": false, "nearest_neighbours_Å": {"Au–Au": 2.82, "Pd–Au": 2.83}, "neighbours": {"Pd1": "10 Au at 2.84 to 2.87 Å and 2 Pd at 2.86 and 2.87 Å [cuboctahedron]", "Pd2": "9 Au at 2.83 to 2.86 Å and 3 Pd (2 at 2.86 and 1 at 2.87 Å) [cuboctahedron]", "Au1": "6 Au (2 at 2.84, 2 at 2.85 and 2 at 2.89 Å) and 6 Pd (2 at 2.85 and 4 at 2.86 Å) [cuboctahedron]", "Au2": "5 Pd at 2.84 to 2.87 Å and 7 Au (2 at 2.84, 2 at 2.87 and 3 at 2.88 Å) [cuboctahedron]", "Au3": "6 Au at 2.82 to 2.89 Å and 6 Pd at 2.83 to 2.87 Å [cuboctahedron]", "Au4": "5 Pd (1 at 2.84, 3 at 2.86 and 1 at 2.87 Å) and 7 Au at 2.84 to 2.88 Å [cuboctahedron]"}, "lowest_mixture_of_other_formulas": [{"formula": "Pd3Au4", "space_group": "C2/m", "share_of_atoms": 0.583, "formation_energy_eV_per_atom": -0.109, "structure_is_from": "our own calculations"}, {"formula": "Pd3Au8", "space_group": "C2/m", "share_of_atoms": 0.417, "formation_energy_eV_per_atom": -0.099, "structure_is_from": "Alexandria"}], "energy_above_that_mixture_meV_per_atom": -3}, "notes_on_the_results": {"notes": ["The relaxed crystal is itself among the listed phases, one built by analogy with a form of Pd₄Ag₂Au₅.", "No lower state came from starting with parallel spins."]}, "run_times": {"relaxation_and_ground_state": ["The learned potential PET-MAD, first guess at the structure, which DFT may not use (11 atoms): 11 s on 4 vCPUs (AMD EPYC).", "r²SCAN single point (11 atoms, 60 k-points, spin-polarised): 26 s on 4 vCPUs (AMD EPYC).", "r²SCAN single point, 4 runs (11 atoms): from 8 s (196 k-points, light settings) to 24 s (540 k-points) on 16 vCPUs (AMD EPYC), summing to 59 s.", "r²SCAN relaxation, 2 runs (11 atoms): 20 s (224 k-points, 5 steps) and 20 s (540 k-points, 4 steps) on 16 vCPUs (AMD EPYC).", "r²SCAN single point with band energies (11 atoms, 240 k-points, bands at 621 k-points): 33 s on 16 vCPUs (AMD EPYC).", "r²SCAN single point with density of states (11 atoms, 108 k-points, 864-point k-mesh for the density of states): 17 s on 16 vCPUs (AMD EPYC).", "r²SCAN+SOC single point with density of states (11 atoms, 108 k-points, 864-point k-mesh for the density of states): 83 s on 16 vCPUs (AMD EPYC).", "Together these used 64 vCPU-minutes."]}}